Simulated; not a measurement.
{"formula": "TlIn2PaBr8", "space_group": "P2/m", "property": "effective masses", "method": {"name": "r²SCAN+rVV10 without spin–orbit coupling or phonons, as the bare bands' conductivity masses, averaged over each edge's carriers at 300 K", "program": "The DFT code and BoltzTraP2 26.3.1"}, "notes": ["A carrier's mass is the harmonic mean over directions.", "The distance to the next band is the least at one k-point, among the states within 0.1 eV of the edge.", "A density-of-states mass gives the effective density of states at 300 K, and can lie under the conductivity mass where a band isn't parabolic.", "Values are capped at 50 mₑ. A heavier mass is only rough, and the interpolation's noise can make it far too light.", "In reality an actinide's 5f bands are much changed by spin–orbit coupling and by correlation, which are left out, so the figures for any edge that is made of them are only a rough guide.", "Coordinates of k are in the reciprocal axes of the conventional cell.", "The remaining notes are on the crystal's structure and ground state.", "Few compounds of Pa have been made, so a missing competing phase is likelier than usual.", "Where empty 5f levels set the gap, that in r²SCAN+rVV10 can be far narrower than a hybrid functional's, and we haven't tested it against measurement.", "With spin–orbit coupling a gap in r²SCAN+rVV10 is usually too narrow, so it needn't be nearer the real one than the gap without."], "caution": "Some of these results are doubtful; see the notes after them.", "structure": {"cell": {"a": 6.495, "b": 9.196, "c": 7.852, "beta": 87.92}, "sites": [["Tl", "1a", 0, 0, 0], ["In", "2l", 0.5, 0.2357, 0.5], ["Pa", "1b", 0, 0.5, 0], ["Br", "2m", 0.2857, 0, 0.328], ["Br", "2n", 0.1947, 0.5, 0.2969], ["Br", "4o", 0.2599, 0.2892, 0.8758]], "relaxed_in": "r²SCAN+rVV10", "starting_structure": "a calculated one from the Alexandria database"}, "values": {"electron_mass_mₑ": "over 50", "electron_masses_by_direction_mₑ": {"along a": "over 50", "normal to the ab plane": "over 50", "along b": "over 50"}, "electron_density_of_states_mass_mₑ": 25, "effective_density_of_conduction_states_at_300_K_per_cm3": 3.1e+21, "conduction_bottom_at": "zone-boundary point k = (0.5, 0, 0.5)", "distance_to_the_next_conduction_band_eV": 0.17, "hole_mass_mₑ": 1.5, "hole_masses_by_direction_mₑ": {"at 4° from c": 0.94, "along b": 1.8, "at 4° from the normal to the bc plane": 2.2}, "hole_density_of_states_mass_mₑ": 1.4, "effective_density_of_valence_states_at_300_K_per_cm3": 4.1e+19, "valence_top_at": "zone-boundary point k = (0.5, 0, 0)", "distance_to_the_next_valence_band_eV": 0.52}, "ground_state": {"method": "r²SCAN+rVV10", "program": "dft", "energy_above_hull_meV_per_atom": 90, "magnetic_order": "none"}, "notes_on_the_results": {"notes": ["The conduction band comes within 0.02 eV of its bottom at the zone-boundary point k = (0.5, 0, 0) too.", "Electrons, whose edge lies at the zone-boundary point k = (0.5, 0, 0.5): 370 mₑ along a, 2400 normal to the ab plane and 3100 along b, with a harmonic mean of 870. Their band comes within 0.02 eV of that edge at the zone-boundary point k = (0.5, 0, 0), where the gap counts as direct. Their density-of-states mass, with all bands and valleys, is 24.7 mₑ. At the edge's own wavevector, the next band lies 0.22 eV higher. Among the states within 0.1 eV of the edge, that vertical distance falls to about 0.17 eV.", "The gap of these bands, 0.61 eV, is well under HSE06's with spin–orbit coupling, 1.28, so their edges may be other states than the real ones, or have other shapes.", "The remaining notes are on the crystal's structure and ground state.", "Started from a learned potential's guess instead, DFT relaxes the crystal into another form, with space group P2/m and 36.97 Å³ per atom, which is 11 meV per atom lower, and which the energy above the hull doesn't count."], "on_the_method": {"known_error": "We have no test on bands as narrow as its electrons', whose masses depend strongly on the functional, and whose real carriers often hop as small polarons."}}, "run_times": {"this_property": ["r²SCAN+rVV10 single point with band energies, 5 runs (12 atoms, 54 k-points): from 17 s (bands at 227 k-points) to 29 s (bands at 320 k-points) on 16 vCPUs, summing to 1.9 min.", "BoltzTraP2, band interpolation and Boltzmann transport (12 atoms, 7 bands, 375 irreducible k-points): 4 s on 4 vCPUs (AMD EPYC).", "Together these used 30 vCPU-minutes."]}}